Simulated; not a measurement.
{"formula": "CaNi2Sb2", "space_group": "P4/nmm", "property": "orbital make-up of the electronic states", "method": {"name": "r²SCAN, with Löwdin's projections of the states", "program": "our DFT code", "known_error": "In our tests on 61 crystals, our DFT code and VASP agreed within 0.05 eV on a centre and 1 point on a share nine times in ten, but another choice of orbitals often changes a share by 10 to 60% of itself, and typically moves a centre by 0.1 eV, or by 0.3 for an early metal's d and 0.7 for a metal's p."}, "notes": ["Our DFT code projects the states on free atoms' orbitals, made orthogonal by Löwdin's method, and our own script averages over energy, so counts and shares are approximate.", "A shell's centre is the mean energy of the middle 80% of its filled states, over all its element's atoms, and its marks are the means around their 10% and 90% points. Its count includes its share of the bonds, so a formally empty shell has one too.", "Energies are from the Fermi level, and states are counted down to −12 eV, or −17 for Sb 5s and Sb 5p. A shell may have gaps between its marks, so its centre is a mean and needn't be a level. Weight in a distant band can pull a mark far out, and the centre too.", "Densities of states are of both spins, and are converged to about 5%, except beside narrow peaks and in dips. Those at the Fermi level are averaged over about 0.1 eV, so beside a steep edge they take in its tail.", "The rest of the states lies in shells that aren't named, such as most elements' outer s, or in no orbital, as between the atoms. Most metals' empty p shells aren't projected on, so their neighbours' counts and shares take in part of that weight.", "The empty d shell of Ca is projected on for the shares, and not for the counts.", "The d shell of Ca is wide enough to take in part of the neighbours' states, so its weight at the Fermi level can be too high.", "These states are calculated without spin–orbit coupling, which would split Sb 5p."], "values": {"filled_shells": {"Ni 3d": {"electrons_per_atom": 9.0, "centre_eV": -1.88, "lower_mark_eV": -3.4, "upper_mark_eV": -0.8}, "Sb 5s": {"electrons_per_atom": 1.7, "centre_eV": -9.99, "lower_mark_eV": -11.9, "upper_mark_eV": -4.9}, "Sb 5p": {"electrons_per_atom": 3.9, "centre_eV": -3.73, "lower_mark_eV": -6.2, "upper_mark_eV": -0.9}}, "states_at_the_fermi_level_per_eV_per_atom": 0.55, "mean_states_per_eV_per_atom_in_ranges_from_the_fermi_level": {"−1.5 to 0 eV": 0.96, "−0.3 to 0 eV": 0.61, "0 to 0.3 eV": 0.46, "0 to 1.5 eV": 0.35}, "shares_at_the_fermi_level_percent": {"Ni 3d": 47, "Sb 5p": 29, "Ca 3d": 11, "Sb 5s": 5, "the rest": 8}, "states_at_the_fermi_level_per_eV_per_atom_of_its_element": {"Ca 3d": 0.3, "Ni 3d": 0.65, "Sb 5s": 0.067, "Sb 5p": 0.4}}, "structure": {"origin_choice": 2, "cell": {"a": 4.408, "c": 10.141}, "sites": [["Ca", "2c", 0.25, 0.25, 0.238], ["Ni", "2a", 0.75, 0.25, 0], ["Ni", "2c", 0.25, 0.25, 0.6263], ["Sb", "2b", 0.75, 0.25, 0.5], ["Sb", "2c", 0.25, 0.25, 0.8728]], "relaxed_in": "r²SCAN", "starting_structure": "a calculated one, made by putting other elements into a structure from the Materials Project or the Crystallography Open Database and relaxing it with the learned potential PET-OMat"}, "ground_state": {"method": "r²SCAN", "program": "our DFT code", "energy_above_hull_meV_per_atom": 13, "magnetic_order": "none"}, "notes_on_the_results": {"notes": ["Within 1.5 eV of the Fermi level the density of states, per eV and atom and averaged over about 0.1 eV, is highest (2.49) at the lower end of that range. Within 1.5 eV of the Fermi level it is lowest (0.19) at the upper end of that range."]}, "run_times": {"this_property": ["Our DFT code, r²SCAN single point with density of states, 2 runs (10 atoms, 256 k-points, 1,575-point k-mesh for the density of states): 20 to 21 s each on 16 vCPUs (AMD EPYC).", "Of these, the runs added for the analysis of the shells (methods run: r²SCAN) used 5.6 vCPU-minutes.", "Of these, the runs added for the analysis of the Fermi level (methods run: r²SCAN) used 5.3 vCPU-minutes.", "A calculation may also rest on runs that weren't added for it."]}}